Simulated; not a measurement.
{"formula": "PdH2S4O14", "space_group": "P2_1/c", "property": "relaxed structure and formation energy", "method": {"name": "r²SCAN+rVV10", "program": "dft", "known_error": "On layered crystals in our tests, it missed measured formation enthalpies by 0.08 eV per atom and volumes by 1.9% on average. Its competing phases and elements may have used one too. Put on one zero, their energies agreed within 0.13 meV per atom in nine of ten, but about one magnetic run in fifty ended in another state."}, "notes": ["DFT took every step of the relaxation. No distortion of lower symmetry was looked for, except any that an order of spins or orbitals brings, so the crystal may be unstable against one.", "The hull is built from a list of measured and predicted phases of these elements, in the same method. Most of those were relaxed by a learned potential and then loosely by DFT, which in a few left the potential's cell as it was.", "In our tests the cohesive energies of 22 transition metals missed by 0.4 eV per atom on average, and a compound carries its elements' errors in proportion.", "A label such as S1 counts that element's sites, in the structure's order.", "Our list of phases has no other structure of this formula, so none was compared.", "Without a U, the gap in r²SCAN+rVV10 of a compound with moments on an open d shell can be several times too narrow.", "r²SCAN+rVV10 can choose the wrong magnetic order, or give one to a crystal that really has none."], "caution": "Some of these results are doubtful; see the notes after them.", "structure": {"cell": {"a": 9.184, "b": 6.803, "c": 9.066, "beta": 116.98}, "sites": [["Pd", "2a", 0, 0, 0], ["H", "4e", 0.4693, 0.2132, 0.5598], ["S", "4e", 0.2035, 0.6818, 0.8843], ["S", "4e", 0.274, 0.1355, 0.6145], ["O", "4e", 0.0686, 0.6873, 0.7188], ["O", "4e", 0.1457, 0.0033, 0.4651], ["O", "4e", 0.1667, 0.2375, 0.1479], ["O", "4e", 0.208, 0.6475, 0.4822], ["O", "4e", 0.3559, 0.2401, 0.0339], ["O", "4e", 0.3595, 0.6226, 0.898], ["O", "4e", 0.3842, 0.0133, 0.7437]], "relaxed_in": "r²SCAN+rVV10", "before_relaxation": {"source": "a calculated one from the Materials Project", "space_group": "P2_1/c", "cell": {"a": 9.551, "b": 7.014, "c": 9.525, "beta": 117.98}, "sites": [["Pd", "2a", 0, 0, 0], ["H", "4e", 0.4624, 0.2094, 0.5581], ["S", "4e", 0.1997, 0.6777, 0.8842], ["S", "4e", 0.2716, 0.1383, 0.6088], ["O", "4e", 0.0699, 0.6717, 0.722], ["O", "4e", 0.1469, 0.0096, 0.4634], ["O", "4e", 0.1677, 0.2346, 0.137], ["O", "4e", 0.1934, 0.6563, 0.4738], ["O", "4e", 0.3544, 0.2406, 0.0336], ["O", "4e", 0.3563, 0.6323, 0.9066], ["O", "4e", 0.3789, 0.0216, 0.7371]]}}, "values": {"formation_energy_eV_per_atom": -1.184, "energy_above_hull_meV_per_atom": 0, "cohesive_energy_eV_per_atom": 4.1, "band_gap_eV": 1.88, "gap_is_direct": false, "least_direct_gap_eV": 2.57, "density_g_per_cm3": 3.03, "volume_Å3_per_atom": 12.02, "magnetic_order": "ferromagnetic", "kind_of_order_is_decided_in_this_method": false, "net_moment_μB_per_formula_unit": 2.0, "dimensions_of_bonding": 2, "is_polar": false, "nearest_neighbours_Å": {"H–O": 1.01, "S–O": 1.42, "Pd–O": 2.2}, "neighbours": {"Pd": "6 O (2 at 2.20, 2 at 2.21 and 2 at 2.23 Å) [PdO₆ octahedron, angles 84 to 96°]", "H": "1 O at 1.01 Å, facing 1 O at 1.57 Å (O–H···O 175°)", "S1": "4 O (1 at 1.44, 2 at 1.45 and 1 at 1.66 Å)", "S2": "4 O at 1.42 to 1.61 Å", "O1, O3 and O4": "1 S at 1.44 to 1.45 Å and 1 Pd at 2.20 to 2.23 Å (S–O–Pd 128 to 133°)", "O2": "2 S at 1.61 and 1.66 Å (123° apart)", "O5": "1 H at 1.01 Å and 1 S at 1.52 Å", "O6 and O7": "1 S at 1.42 to 1.44 Å"}, "lowest_mixture_of_other_formulas": [{"formula": "PdS2O7", "space_group": "P2_1/c", "share_of_atoms": 0.476, "formation_energy_eV_per_atom": -1.141, "structure_is_from": "the Materials Project"}, {"formula": "H2SO4", "space_group": "P2_1/c", "share_of_atoms": 0.333, "formation_energy_eV_per_atom": -1.233, "structure_is_from": "the Materials Project"}, {"formula": "SO3", "space_group": "P2_1/c", "share_of_atoms": 0.191, "formation_energy_eV_per_atom": -1.164, "structure_is_from": "the Materials Project"}], "energy_above_that_mixture_meV_per_atom": -8}, "notes_on_the_results": {"notes": ["Through its 6 O, Pd shares corners with 6 S. Through its 4 O, S1 shares corners with 2 Pd and 1 S (S–O–S 123°). Through its 4 O, S2 shares corners with 1 Pd and 1 S (S–O–S 123°).", "The strongest bonds, judged by their lengths, form layers, and the shortest contact between those is H–O at 1.57 Å. Between atoms other than H it is O–O at 2.57 Å.", "Started from a learned potential's guess instead, DFT ends with 36 of the 42 atoms over 0.15 Å from the places that are given, by up to 0.47 Å for O, in a cell that is strained by up to 4%, and with other spins. That is 1173 meV higher for all 42 atoms together, or 28 meV per atom.", "The formation energy is relative to fcc Pd (ferromagnetic in r²SCAN+rVV10, unlike the real metal; the moments lower that metal by about 10 meV per Pd atom), H₂ molecules, orthorhombic S₈ and O₂ molecules.", "The relaxed crystal is itself among the listed phases, one from the Materials Project, and the Materials Project or the COD lists a sample in its space group.", "The magnetic order is undecided, since the lowest states are too close to rank with confidence.", "The band gap runs from the top of the valence bands at Γ in the majority spin to the bottom of the conduction bands at the zone-boundary point k = (0.5, 0.5, −0.5) in the other. The least direct gap within one spin lies at the zone-boundary point k = (0.5, 0, 0). Here k is in the reciprocal axes of the conventional cell."]}, "run_times": {"relaxation_and_ground_state": ["The learned potential PET-MAD, first guess at the structure, which DFT may not use (42 atoms): 16 s on 4 vCPUs (Intel Xeon).", "r²SCAN+rVV10 single point, 11 runs: from 7 s (42 atoms, 24 k-points, spin-polarised, light settings) to 29 s (84 atoms, 12 k-points, spin-polarised, light settings) on 16 vCPUs (AMD EPYC), summing to 3.1 min.", "r²SCAN+rVV10 relaxation, 6 runs: from 27 s (42 atoms, 90 k-points, 2 steps) to 63 s (42 atoms, 24 k-points, spin-polarised, 11 steps) on 16 vCPUs (AMD EPYC), summing to 4.4 min.", "r²SCAN+rVV10 single point with band energies, 2 runs (42 atoms, 80 k-points, spin-polarised): 59 s (bands at 37 k-points) and 1.9 min (bands at 75 k-points) on 16 vCPUs (AMD EPYC).", "Together these used 2.8 vCPU-hours."]}}